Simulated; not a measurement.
{"formula": "Ba2Ti4O9F2", "space_group": "C2/m", "property": "Seebeck coefficient against doping and temperature", "of": {"carriers": "holes"}, "method": {"name": "Boltzmann equation at a constant relaxation time, on r²SCAN's bands with spin–orbit coupling", "program": "The DFT code and BoltzTraP2 26.3.1", "known_error": "In our only tests with gaps over 1 eV in r²SCAN, on three oxides and TiCoSb, whose gaps reach 2.2 eV, it fell short of all 14 measured coefficients, typically by a third."}, "notes": ["BoltzTraP2 interpolated the bands from 214 k-points that symmetry leaves distinct, and misses further points near the edges by about 1 meV.", "Each mass is that of one parabolic band with as many holes and the same conductivity or Seebeck coefficient.", "The values without an axis are for grains of all orientations side by side. In so low a symmetry the axes are the conductivity's principal ones, which are found anew at each doping and temperature.", "While one sign of carrier conducts, the coefficient depends on how the relaxation time changes with energy, and not on its length. The second set of values has scattering in proportion to the density of states, which in doped crystals missed measurements by more, nearly always falling short, and sometimes had the wrong sign.", "Doping only moves the Fermi level in the static crystal's bands, which is crude at 10²¹ per cm³. Phonon drag and polarons are left out, and whether the crystal can be so doped or so heated isn't calculated.", "The remaining notes are on the crystal's structure and ground state.", "The gap in r²SCAN is typically 20 to 30% too narrow, by our tests."], "caution": "Some of these results are doubtful; see the notes after them.", "structure": {"cell": {"a": 14.779, "b": 3.906, "c": 10.372, "beta": 133.64}, "sites": [["Ba", "4i", 0.4267, 0, 0.1461], ["Ti", "4i", 0.1182, 0, 0.5467], ["Ti", "4i", 0.1665, 0, 0.2333], ["O", "2a", 0, 0, 0], ["O", "4i", 0.0618, 0, 0.6602], ["O", "4i", 0.1194, 0, 0.35], ["O", "4i", 0.3045, 0, 0.7565], ["O", "4i", 0.3536, 0, 0.4359], ["F", "4i", 0.2154, 0, 0.0759]], "relaxed_in": "r²SCAN", "starting_structure": "a guess, made by putting other elements into another crystal's structure, and relaxing or resizing it with learned potentials"}, "values": {"net_doping_per_cm3": [1e+18, 1e+19, 1e+20, 1e+21], "seebeck_coefficient_microvolt_per_K": {"300 K": [786, 588, 389, 190], "600 K": [828, 630, 431, 230], "900 K": [848, 649, 450, 250]}, "seebeck_coefficient_with_scattering_by_density_of_states_microvolt_per_K": {"300 K": [784, 585, 387, 191], "600 K": [832, 634, 435, 235], "900 K": [853, 654, 456, 255]}, "seebeck_coefficient_by_axis_microvolt_per_K": {"best conducting": {"300 K": [783, 585, 386, 185], "600 K": [819, 621, 422, 220], "900 K": [838, 639, 441, 240]}, "second": {"300 K": [822, 623, 426, 229], "600 K": [877, 679, 480, 279], "900 K": [887, 688, 490, 288]}, "third": {"300 K": [773, 574, 377, 185], "600 K": [828, 630, 431, 232], "900 K": [856, 658, 460, 261]}}, "conductivity_over_relaxation_time_1e18_per_ohm_m_s": {"300 K": [0.0045, 0.045, 0.45, 4.6], "600 K": [0.0043, 0.043, 0.43, 4.3], "900 K": [0.0039, 0.039, 0.39, 3.9]}, "conductivity_over_relaxation_time_by_axis_1e18_per_ohm_m_s": {"best conducting": {"300 K": [0.011, 0.11, 1.1, 11], "600 K": [0.01, 0.1, 1.0, 9.9], "900 K": [0.0089, 0.089, 0.88, 8.6]}, "second": {"300 K": [0.0013, 0.013, 0.13, 1.4], "600 K": [0.0018, 0.018, 0.18, 1.9], "900 K": [0.002, 0.02, 0.2, 2.1]}, "third": {"300 K": [0.0011, 0.011, 0.11, 1.0], "600 K": [0.001, 0.01, 0.1, 0.98], "900 K": [0.00093, 0.0093, 0.092, 0.91]}}, "fermi_level_below_the_valence_band_top_eV": {"300 K": [-0.18, -0.12, -0.06, 0.01], "600 K": [-0.4, -0.28, -0.16, -0.03], "900 K": [-0.63, -0.45, -0.27, -0.08]}, "conductivity_mass_in_electron_masses": {"300 K": [6.2, 6.2, 6.2, 6.2], "600 K": [6.5, 6.5, 6.5, 6.6], "900 K": [7.2, 7.2, 7.2, 7.3]}, "seebeck_mass_in_electron_masses": {"300 K": [9.7, 9.7, 9.6, 8.8], "600 K": [6.7, 6.7, 6.6, 6.2], "900 K": [5.2, 5.2, 5.1, 4.9]}, "highest_power_factor_over_relaxation_time_1e10_W_per_m_K2_s": {"300 K": 16, "600 K": 23, "900 K": 24}, "doping_at_that_power_factor_per_cm3": {"300 K": 1e+21, "600 K": 1e+21, "900 K": 1e+21}, "seebeck_coefficient_at_that_power_factor_microvolt_per_K": {"300 K": 190, "600 K": 230, "900 K": 250}, "gap_of_these_bands_eV": 2.92}, "ground_state": {"method": "r²SCAN", "program": "dft", "energy_above_hull_meV_per_atom": 2, "magnetic_order": "none"}, "notes_on_the_results": {"notes": ["The holes are so heavy that they may hop rather than move in bands, which the calculation assumes.", "The bands have a gap of 2.92 eV, against a gap of 2.92 eV without spin–orbit coupling.", "Within 0.3 eV of their top, the valence bands have maxima at the zone-boundary point k = (0.5, 0.5, 0) (one valley) and at the zone-boundary point k = (0.5, 0.5, 0) (2 valleys, 0.03 eV lower). Here k is in the reciprocal axes of the conventional cell. Valleys with a barrier of under 15 meV between them count as one.", "The highest power factor is sought among the dopings of 10¹⁷ to 10²¹ per cm³ that give the coefficient the carriers' own sign, and leave the Fermi level within 0.5 eV of the gap. At 300, 600 and 900 K it is still rising at one of those limits."]}, "run_times": {"this_property": ["r²SCAN+SOC single point with band energies, 2 runs (17 atoms, 48 k-points): 19 s (bands at 55 k-points) and 55 s (bands at 199 k-points) on 16 vCPUs (AMD EPYC).", "BoltzTraP2, band interpolation and Boltzmann transport (17 atoms, 16 bands, 214 irreducible k-points): 7 s on 4 vCPUs (Intel Xeon).", "BoltzTraP2, band interpolation and search for valleys (17 atoms, 16 bands, 214 irreducible k-points): 3 s on 4 vCPUs (Intel Xeon).", "Together these used 20 vCPU-minutes."]}}